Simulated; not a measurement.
{"formula": "Cs2KMnCl6", "space_group": "I4/mmm", "property": "orbital make-up of the electronic states", "method": {"name": "r²SCAN+U+rVV10 (U = 1.7 eV on Mn), with Löwdin's projections of the states", "program": "our DFT code", "known_error": "In our tests on eleven compounds of Cr to Ni, VASP's U, which acts on other orbitals than our DFT code's, gave the d states 1 to 9 points more of the valence edge, in one made the lowest empty state another band's, and moved the d states' centre up by up to 0.4 eV and the anion's p down by up to 0.6 in the five where those were compared, while another choice of orbitals often changes a share by 10 to 60% of itself."}, "notes": ["Our DFT code projects the states on free atoms' orbitals, made orthogonal by Löwdin's method, and our own script averages over energy, so counts and shares are approximate.", "A shell's centre is the mean energy of the middle 80% of its filled states, over all its element's atoms, and its marks are the means around their 10% and 90% points. Its count includes its share of the bonds, so a formally empty shell has one too.", "Energies are from the valence-band top, and states are counted down to −12 eV, or −17 for Cs 5p, K 3p and Cl 3p. A shell may have gaps between its marks, so its centre is a mean and needn't be a level. Weight in a distant band can pull a mark far out, and the centre too.", "The U lowers the filled states of the shell that it acts on and raises the empty ones, so these figures depend on its size.", "The shares of the highest filled and the lowest empty state are means over any states that are degenerate with them. Those within 0.3 eV can differ, since a flatter band nearby can outweigh that state.", "The rest of the states lies in shells that aren't named, such as most elements' outer s, or in no orbital, as between the atoms. Most metals' empty p shells aren't projected on, so their neighbours' counts and shares take in part of that weight.", "The empty d shell of Cs isn't projected on, so the other atoms' shares take in part of that weight.", "These states are calculated without spin–orbit coupling, which would split Cs 5p.", "The remaining notes are on the crystal's structure and ground state.", "In our tests on five chlorides and bromides, the gap in r²SCAN with a U was up to 1.5 eV too narrow.", "r²SCAN+U+rVV10 can choose the wrong magnetic order, or give one to a crystal that really has none."], "caution": "The crystal's structure or ground state is in some doubt; see the notes after the results.", "values": {"filled_shells": {"Cs 5p": {"electrons_per_atom": 6.0, "centre_eV": -6.7, "lower_mark_eV": -6.8, "upper_mark_eV": -6.6}, "K 3p": {"electrons_per_atom": 6.0, "centre_eV": -11.91, "lower_mark_eV": -12.2, "upper_mark_eV": -11.8}, "Mn 3d": {"electrons_per_atom": 5.0, "centre_eV": -3.87, "lower_mark_eV": -4.8, "upper_mark_eV": -1.5}, "Cl 3p": {"electrons_per_atom": 5.6, "centre_eV": -1.89, "lower_mark_eV": -3.7, "upper_mark_eV": -0.9}}, "shares_within_0.3_eV_of_the_valence_band_top_percent": {"Cl 3p": 72, "Mn 3d": 24, "the rest": 3}, "shares_within_0.3_eV_of_the_conduction_band_bottom_percent": {"Cl 3p": 55, "Mn 3d": 41, "the rest": 4}, "shares_of_the_highest_filled_state_percent": {"Cl 3p": 75, "Mn 3d": 23, "the rest": 2}, "shares_of_the_lowest_empty_state_percent": {"Cl 3p": 49, "Mn 3d": 43, "the rest": 8}, "other_spins_edge_below_the_valence_band_top_eV": 0.61, "other_spins_edge_above_the_conduction_band_bottom_eV": 2.61, "top_and_bottom_have_opposite_spins": false}, "structure": {"cell": {"a": 7.406, "c": 10.983}, "sites": [["Cs", "4d", 0, 0.5, 0.25], ["K", "2a", 0, 0, 0], ["Mn", "2b", 0, 0, 0.5], ["Cl", "4e", 0, 0, 0.2661], ["Cl", "8h", 0.2795, 0.2795, 0]], "relaxed_in": "r²SCAN+U+rVV10 (U = 1.7 eV on Mn)", "starting_structure": "a calculated one from the Open Quantum Materials Database"}, "ground_state": {"method": "r²SCAN+U+rVV10", "program": "our DFT code", "energy_above_hull_meV_per_atom": 13, "magnetic_order": "ferromagnetic", "kind_of_order_is_decided_in_this_method": false}, "notes_on_the_results": {"notes": ["The highest energy at which Cs 5p holds most of the states is −6.60 eV, and the next band begins 1.70 eV above that. The highest energy at which K 3p holds most of the states is −11.80 eV, and the next band begins 4.95 eV above that.", "The remaining notes are on the crystal's structure and ground state.", "The magnetic order is undecided, since the lowest states are too close to rank with confidence. The spins lie 7.4 Å or more apart and hardly couple, so they would be paramagnetic at all but the lowest temperatures.", "The gap depends on the order: in r²SCAN+U+rVV10 and on the same k-points, another state, with opposed spins and no net moment, has a gap that is 0.11 eV wider.", "The electrons with a U may settle in several states, and this is the lowest that a search found in this cell."]}, "run_times": {"this_property": ["Our DFT code, r²SCAN+U+rVV10 single point with density of states (10 atoms, 6×6×6 k-mesh, 10×10×10 k-mesh for the density of states, spin-polarised): 62 s on 16 vCPUs (Intel Xeon)."]}}